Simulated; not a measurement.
{"formula": "ErO(OH)", "space_group": "P2_1/m", "property": "surface energy and band edges", "of": {"face": "(1 0 0)", "termination": "H, with 2 O at 0.90 Å beneath it as cut"}, "method": {"name": "r²SCAN on a slab, with HSE06 for the band edges that are marked so", "program": "our DFT code", "known_error": "In our tests on ten faces, ionisation energies were on average 0.4 eV off in HSE06 and 0.8 in r²SCAN, and up to 1.1 and 1.7 too low (MgO), and seven faces' affinities 0.3 and 0.4 eV off on average, and up to 0.9 and 1.2; the surface energy is untested."}, "notes": ["The band edges are the crystal's own, and leave out the face's states in the gap.", "The cut parts a slightly buckled plane of atoms, and a face that ends in the whole plane can have very different values.", "The cut breaks 9.5 Er–O (2.28 Å) bonds per nm², for the two new faces together.", "The band edges leave out the 4f levels of Er, which may really lie in the gap and set the ionisation energy or the affinity.", "The slab is bare and stoichiometric. A learned potential (PET-OMat) chose its cut and starting positions, from which r²SCAN relaxed it, with its middle held. A reconstruction may have been missed.", "The remaining notes are on the crystal's structure and ground state.", "Er is calculated as trivalent, with its 4f electrons held in the core, so their moment and levels are left out. Its PAW file is pslibrary's, regenerated with an added f projector that was set by agreement with VASP.", "The gap in r²SCAN is usually too narrow, but the 4f levels that are left out, above all Pr's and Tb's, can really lie inside a wide gap, and make the real one narrower still."], "caution": "Some of these results are doubtful; see the notes after them.", "structure": {"cell": {"a": 4.26, "b": 3.579, "c": 5.88, "beta": 109.17}, "sites": [["Er", "2e", 0.1671, 0.25, 0.3112], ["O", "2e", 0.7332, 0.25, 0.4478], ["O", "2e", 0.7504, 0.25, 0.9378], ["H", "2e", 0.5176, 0.25, 0.9195]], "relaxed_in": "r²SCAN", "starting_structure": "a calculated one from the Materials Project", "slab": {"atoms": 40, "thickness_A": 20.1, "surface_cell": {"a": 3.58, "b": 5.88, "gamma": 90.0}}}, "values": {"surface_energy_J_per_m2": 0.75, "ionisation_energy_eV": 5.38, "electron_affinity_eV": 0.67, "ionisation_energy_hse06_eV": 6.06, "electron_affinity_hse06_eV": 0.34, "gap_at_face_eV": 4.4, "empty_surface_states_below_conduction_bottom_eV": 0.31, "tensile_surface_stress_averaged_over_directions_N_per_m": 1.7, "outer_atoms_move_out_from_slab_middle_A": {"H": -0.04}}, "ground_state": {"method": "r²SCAN", "program": "our DFT code", "energy_above_hull_meV_per_atom": 0, "magnetic_order_without_4f_moments": "none"}, "notes_on_the_results": {"notes": ["The lowest of the face's empty states lies only 0.98 eV under the vacuum level, and so may reach well outside the face."]}, "run_times": {"this_property": ["The learned potential PET-OMat, first guess at the structure, which DFT may not use (8 atoms): 9 s on 4 vCPUs (AMD EPYC).", "The learned potential PET-OMat, screening and relaxations of candidate slabs, 3 runs (at most 128 atoms): from 42 s (1 face) to 2.4 min (12 faces) on 16 vCPUs (AMD EPYC), summing to 4.2 min.", "Our DFT code, r²SCAN relaxation in a fixed cell, 6 runs (cell with vacuum): from 7 s (24 atoms, 15 k-points, 5 steps) to 17 s (40 atoms, 15 k-points, 5 steps) on 16 vCPUs (Intel Xeon), summing to 69 s.", "Our DFT code, r²SCAN single point, 9 runs: from 5 s (8 atoms, 150 k-points) to 28 s (24 atoms, 24 k-points, cell with vacuum) on 4 vCPUs (Intel Xeon), summing to 2.3 min.", "Our DFT code, r²SCAN single point, 3 runs (cell with vacuum): from 9 s to 16 s (both of those: 40 atoms, 24 k-points) on 16 vCPUs, summing to 38 s.", "Our DFT code, r²SCAN single point with band energies, 3 runs (cell with vacuum): from 10 s (32 atoms, 30 k-points, bands at 44 k-points) to 23 s (40 atoms, 24 k-points, bands at 28 k-points) on 16 vCPUs, summing to 56 s.", "Our DFT code, r²SCAN single point with band energies, 2 runs (8 atoms, 80 k-points, bands at 1 k-point): 6 s each on 4 vCPUs (Intel Xeon).", "Our DFT code, HSE06 single point with band energies (8 atoms, 80 k-points, bands at 2 k-points): 22 s on 16 vCPUs (AMD EPYC).", "Our DFT code, HSE06 single point, 3 runs (24 atoms, cell with vacuum): from 78 s (8 k-points) to 1.8 min (12 k-points) on 16 vCPUs (Intel Xeon), summing to 4.4 min.", "Together these used 3.3 vCPU-hours.", "These runs were for 3 cuts of its faces together."]}}